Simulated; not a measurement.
{"formula": "K5PaO5", "space_group": "C2/m", "property": "refractive index and optical absorption", "method": {"name": "r²SCAN by independent particles, moved to HSE06's gap, without excitons, local fields, phonons or spin–orbit coupling", "program": "dft", "known_error": "In our tests on 54 crystals with direct gaps over 1.2 eV, it missed the refractive index measured below the gap by 3% on average, while Abbe numbers were about a quarter too high, and absorption near the edge was often only half the measured."}, "notes": ["If p, d or f levels of Pa form a band edge, spin–orbit coupling mixes them, which can brighten a weak or forbidden transition, though not one that parity forbids, and can shrink the spread between polarisations. r²SCAN misplaces the f levels of Pa, so the transitions from or to them are unreliable.", "The onsets share the error of HSE06's gap. In our three tests on gaps that end in an empty f level, HSE06 without spin–orbit coupling lay 0 to 1.1 eV above the measured optical gap.", "The remaining notes are on the crystal's structure and ground state.", "Few compounds of Pa have been made, so a missing competing phase is likelier than usual.", "Where empty 5f levels set the gap, that in r²SCAN can be far narrower than a hybrid functional's, and we haven't tested it against measurement.", "With spin–orbit coupling a gap in r²SCAN is usually too narrow, so it needn't be nearer the real one than the gap without."], "caution": "Some of these results are doubtful; see the notes after them.", "values": {"refractive_index_at_long_wavelengths": 1.72, "electronic_permittivity": 2.97, "refractive_index_at_589_nm": 1.76, "refractive_index_at_589_nm_by_polarisation": {"along b": 1.73, "along a": 1.76, "perpendicular to the ab plane": 1.78}, "birefringence_at_long_wavelengths": 0.044, "birefringence_at_589_nm": 0.046, "abbe_number": 31, "onset_of_direct_absorption_at_1_per_μm_eV": 4.19, "onset_above_band_gap_eV": 0.62, "onset_of_direct_absorption_at_10_per_μm_eV": 5.35, "direct_absorption_at_589_nm_per_μm": 0, "efficiency_of_an_ideal_solar_cell_0.5_μm_thick_by_direct_absorption_percent": 0.1}, "structure": {"cell": {"a": 12.386, "b": 4.984, "c": 7.322, "beta": 109.4}, "sites": [["K", "2a", 0, 0, 0], ["K", "4i", 0.3022, 0, 0.1842], ["K", "4i", 0.3232, 0, 0.6537], ["Pa", "2c", 0, 0, 0.5], ["O", "2d", 0, 0.5, 0.5], ["O", "4i", 0.1265, 0, 0.361], ["O", "4i", 0.133, 0, 0.7802]], "relaxed_in": "r²SCAN", "starting_structure": "a calculated one from the Alexandria database"}, "ground_state": {"method": "r²SCAN", "program": "dft", "energy_above_hull_meV_per_atom": 0, "magnetic_order": "none"}, "notes_on_the_results": {"notes": ["Every transition is moved up by 0.99 eV, which makes the least direct gap 3.61 eV, as in HSE06. The band gap in HSE06 is 3.57 eV, and without phonons nothing is absorbed between the two.", "The transition across r²SCAN's least direct gap, at Γ, is forbidden or nearly so: its Kane energy 2|p|²/m is under 0.01 eV. No transition at that point up to 3.0 eV higher has a mean Kane energy of 1 eV.", "Direct absorption that is under 1 per μm, but can still matter in a thick piece, begins at the least direct gap of 3.61 eV.", "Some polarisation reaches 1 per μm at 4.14 eV, and at 4.49 eV all of them do, a spread of 0.35 eV. The first polarisation lies at 7° from c and the last along b, 90° apart.", "Up to 11 eV, the mean ε₂, smoothed by 0.1 eV, has peaks of 1.7 at 5.9 eV, 3.1 at 7.6 eV and 2.5 at 10.0 eV.", "Spin–orbit coupling, which is left out, narrows the least direct gap by 0.28 eV, and may move the onsets by as much."]}, "run_times": {"this_property": ["HSE06 single point with band energies (11 atoms, 48 k-points, bands at 3 k-points): 87 s on 16 vCPUs (Intel Xeon).", "r²SCAN single point with independent-particle optics (11 atoms, 100 k-points, 98 bands, k·p interpolation between the k-points): 39 s on 4 vCPUs (Intel Xeon).", "r²SCAN single point with independent-particle optics (11 atoms, 100 k-points, 1 k-point for the optics, 33 empty bands): 20 s on 4 vCPUs (Intel Xeon).", "Together these used 27 vCPU-minutes."]}}